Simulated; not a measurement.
{"property": "formation energy and charge levels of a defect in a 2D semiconductor or insulator", "host": "monolayer WSe₂ (2H)", "formula": "WSe2", "defect": "Nb on a site of W beside F on a site of Se", "symbol": "Nb_W–F_Se", "series": ["Atoms on a site of W, beside F on a site of Se, in monolayer WSe₂, with what is put in changing", "Monolayers with Nb on the site of a cation beside F on the site of an anion, with the host changing"], "method": "Plane-wave PAW DFT in our DFT code, on a free-standing monolayer that repeats only in its plane, with no symmetry and no vibrations. r²SCAN+rVV10 made 64 rough relaxations in a cell of 48 sites at one k-point, from different sites, remade bonds, random moves and net spins, and from the lowest neutral shapes among 120 relaxations in the learned potential PET-MAD and in another. r²SCAN+rVV10 relaxed the lowest few at each charge in the main cell of 108 sites at Γ, and HSE06, which has no dispersion here, relaxed the lowest few of those, and each charge's shape at the next. r²SCAN+rVV10 also tried HSE06's lowest. rev-vdW-DF2 relaxed only r²SCAN+rVV10's lowest, or failing that HSE06's. Each of these three functionals has its own lattice, which is held. Forces were brought under 0.025 eV/Å. The charges from −2 to +2 were tried. The screened hybrid is a single point on HSE06's structure. It is r²SCAN with a share of exact exchange that follows the sheet's calculated screening, from 6% at short range to 100% at long range. Spin–orbit coupling is only in the values that name it, which are single points with any moment along the normal. Each listed charge's lowest state in the main cell was tested by our DFT code's search for lower electronic states. A charged cell is corrected to a lone defect by our own form of the dielectric-slab correction (after Komsa and others, Phys. Rev. X 4, 031044), with r²SCAN+rVV10's static polarisabilities and the far atoms' potentials.", "lab_check_and_known_error": "This kind missed its lab check for levels, sites and ionisation energies, and passed it for the type of doping. The levels were measured by tunnelling in Mo and W dichalcogenides on substrates, while these sheets are free, and are themselves uncertain by 0.1 to 0.35 eV. With spin–orbit shifts added, HSE06's one-electron levels missed 21 measured depths by 0.30 eV on average (14% of the gap, against a mark of 10%), mostly by being shallower, and ordered 87% of clearly different pairs rightly. Its charge transition levels missed 12 by 0.29 eV (15%), the screened hybrid's by 0.27 (14%), and both ordered only 55% rightly. HSE06 had the measured type of doping in 24 of 26 cases, and the site, shape or spin in 10 of 14, some of them measured on thicker crystals, and two hosts' ionisation energies missed by 3% on average. Before doubtful measurements were set aside those were 25 of 29, 10 of 15 and, for three hosts, 6%. No formation energy was checked against a measurement. In r²SCAN+rVV10, and mostly in Mo and W dichalcogenides, a cell about twice as large moved formation energies and levels by 0.02 eV on average (under 1% of the mean energy or gap), though a shallow carrier's can move by 0.2. In that functional VASP repeated 49 formation energies to 0.02 eV on average (0.7% of their mean size), and 99 levels to under 0.01 eV (0.3% of the gap). In 59 cases from across this kind, a search with three times the starts found an HSE06 state that was over 0.1 eV lower (4% of a typical gap) at 10 of 195 charges, by up to 0.85 eV, though at none in a Mo or W dichalcogenide.", "definitions": "A defect counts as named while its guests stay near their sites and no other atom leaves its own by most of a bond. Other defects of the same atoms, such as swaps, weren't searched in full. Charge transition levels are thermodynamic, between the lowest shapes and spins found at each charge, and include the weakly screened energy of charging a sheet in vacuum. Of the band gaps, only the screened hybrid's and G₀W₀'s have that energy too, so a level just beyond another method's edge (a negative depth) can be inside a free sheet's gap. The screened hybrid's depths can be a few tenths of an eV too large, as its gap is mostly wider than G₀W₀'s and lacks spin–orbit coupling. A substrate or a dielectric would narrow the gap, and make donors and acceptors shallower. A carrier spreads over the cell if its mean weight on the outer half of the atoms is over 60% of that on all. A charge that is only such a carrier isn't counted, and a method that doesn't hold a charge has no value for its levels. A defect that is positive at mid-gap acts as a donor, and one that is negative as an acceptor, while a neutral one may still be a deep trap. There two charges are given where a level lies within 0.1 eV, and a neutral defect's spread carrier counts as given up. The screening length is 2π times the in-plane polarisability. One-electron levels are Kohn–Sham eigenvalues above that method's valence band, aligned by the far atoms with no charge correction. They're among the ten bands on either side of the last filled one, less those that spread over the cell. Without spin or spin–orbit coupling each holds two electrons. HSE06's solid reservoirs have r²SCAN+rVV10's cells, which are scaled to its own minimum unless they hold layers, chains or molecules. In a limit that is rich in one of the host's elements, the monolayer sets the other's, and no further compound is considered. A method in which the monolayer is unstable against its elements has no such limits. Heights count from the bent sheet, and nearest atoms are in Å from the defect's middle, with z along the normal. Moments are Hirshfeld's. A small v is a vacancy.", "notes": ["At the charge +2, r²SCAN+rVV10 didn't hold a further hole at the defect.", "At the charge +1, r²SCAN+rVV10 didn't hold a further hole at the defect.", "In HSE06 the level to the charge -2 lies well inside the conduction band, and isn't listed."], "host_values": {"lattice_constants_Å": {"HSE06": [3.287], "r²SCAN+rVV10": [3.299], "rev-vdW-DF2": [3.304]}, "bonds_in_HSE06_Å": {"W–Se": [2.52]}, "band_gap_eV": {"HSE06": 2.08, "screened hybrid": 2.58, "r²SCAN+rVV10": 1.7, "rev-vdW-DF2": 1.6, "r²SCAN+rVV10 with spin–orbit coupling": 1.41, "G₀W₀ from r²SCAN, on HSE06's structure": 2.35}, "valence_band_from_the_vacuum_eV": {"HSE06": -5.47, "screened hybrid": -5.77, "r²SCAN+rVV10": -5.34, "rev-vdW-DF2": -5.31, "r²SCAN+rVV10 with spin–orbit coupling": -5.09}, "static_screening_length_in_r²SCAN+rVV10_Å": 44.1, "formation_energy_eV_per_formula_unit": {"HSE06": -1.94, "r²SCAN+rVV10": -1.62, "rev-vdW-DF2": -1.48}}, "formation_energy_when_neutral_eV": {"from bcc Nb, F₂ gas, bcc W and solid Se (P3_121)": {"HSE06": -2.72, "r²SCAN+rVV10": -3.11, "rev-vdW-DF2": -2.76}, "on the two limits": "They are lower bounds, since a guest's own compounds with the host's elements may form first, which can raise them by several eV.", "W-rich, with Nb from bcc Nb and F from F₂ gas": {"HSE06": -3.69, "r²SCAN+rVV10": -3.92, "rev-vdW-DF2": -3.5}, "Se-rich, with Nb from bcc Nb and F from F₂ gas": {"HSE06": -4.66, "r²SCAN+rVV10": -4.73, "rev-vdW-DF2": -4.25}}, "energy_to_part_it_into_its_two_neutral_defects_eV": {"HSE06": 1.69, "r²SCAN+rVV10": 1.6, "rev-vdW-DF2": 1.55}, "charge_with_the_Fermi_level_at_mid_gap": {"HSE06": "0", "screened hybrid": "0", "r²SCAN+rVV10": "0", "rev-vdW-DF2": "0"}, "charges_stable_within_the_gap": {"HSE06": [0, -1], "screened hybrid": [0, -1]}, "charge_transition_levels": [{"transition": "(0/-1)", "from_the_vacuum_eV": {"HSE06": -3.65, "screened hybrid": -3.64, "r²SCAN+rVV10": -3.65, "rev-vdW-DF2": -3.67, "r²SCAN+rVV10 with spin–orbit coupling": -3.65}, "above_the_valence_band_eV": {"HSE06": 1.82, "screened hybrid": 2.13, "r²SCAN+rVV10": 1.69, "rev-vdW-DF2": 1.65, "r²SCAN+rVV10 with spin–orbit coupling": 1.44}, "below_the_conduction_band_eV": {"HSE06": 0.25, "screened hybrid": 0.45, "r²SCAN+rVV10": 0.01, "rev-vdW-DF2": -0.05, "r²SCAN+rVV10 with spin–orbit coupling": -0.03}}], "agreement_of_the_methods": "HSE06, r²SCAN+rVV10 and rev-vdW-DF2 agree on the sign of the formation energy from the elements, and span 0.39 eV, or 13% of the largest. HSE06, screened hybrid, r²SCAN+rVV10 and rev-vdW-DF2 agree on its charge at mid-gap. From the vacuum, the 4 functionals' (0/-1) levels span 0.03 eV, or 1% of HSE06's gap.", "states": [{"charge": 0, "method": "HSE06", "net_spin_μB": 0, "structure": "One Nb lies on a site of W, with 1 F at 2.25 Å, 5 Se at 2.54 (×2) and 2.56 (×3) Å and 6 W at 3.25 (×2), 3.27 (×2) and 3.31 (×2) Å. One F lies 0.52 Å inwards and 0.06 Å sideways from a site of Se, with 2 W at 2.20 Å and 1 Nb at 2.25 Å. The two sites are 2.52 Å apart. The Nb and the F are 2.25 Å apart.", "Bader_charges_e": ["Nb +1.54", "F -0.76"], "one_electron_levels_in_the_gap_eV": {"HSE06": [], "r²SCAN+rVV10 with spin–orbit coupling": []}, "nearest_atoms": ["Nb 0.00 -0.96 -0.08", "F 0.00 0.96 1.09", "W 1.62 1.85 -0.10", "W -1.62 1.85 -0.11", "Se 1.64 -1.91 1.64", "Se -1.64 -1.91 1.64", "Se 1.66 -1.97 -1.72", "Se -1.66 -1.97 -1.73", "Se 0.00 0.93 -1.81", "Se 3.22 0.91 1.61", "Se -3.22 0.91 1.61", "Se -1.62 3.70 1.61", "Se 1.62 3.70 1.61", "W 3.27 -0.98 -0.04", "W -3.27 -0.98 -0.05", "W 1.65 -3.83 -0.01", "W -1.65 -3.83 -0.01", "W 0.00 4.67 -0.05"]}, {"charge": -1, "method": "HSE06", "net_spin_μB": 1, "structure": "One Nb lies 0.06 Å sideways from a site of W, with 1 F at 2.18 Å, 5 Se at 2.56 Å and 6 W at 3.20, 3.27, 3.31 (×2), 3.33 and 3.37 Å. One F lies 0.35 Å inwards and 0.35 Å sideways from a site of Se, with 1 W at 2.12 Å and 1 Nb at 2.18 Å. From it, that site's other neighbours are 1 W at 2.79 Å. The two sites are 2.52 Å apart. The Nb and the F are 2.18 Å apart.", "largest_moments_μB": ["W 0.78", "F 0.06"], "Bader_charges_e": ["Nb +1.59", "F -0.77"], "one_electron_levels_in_the_gap_eV": {"HSE06": ["0.63: up, filled, 61% on W, 26% on Se, 9% on F"], "r²SCAN+rVV10 with spin–orbit coupling": ["0.60: filled"]}, "charge_correction_eV": 0.75, "nearest_atoms": ["Nb -0.15 -0.87 -0.02", "F 0.15 0.87 1.26", "W 1.46 1.90 -0.04", "Se -1.83 -1.82 1.66", "Se -1.81 -1.88 -1.69", "Se 1.49 -1.85 1.67", "Se 1.48 -1.88 -1.69", "Se -0.20 1.02 -1.74", "W -1.92 1.99 -0.21", "Se 3.09 0.98 1.64", "Se 1.42 3.77 1.63", "Se -3.41 1.01 1.57", "Se -1.82 3.76 1.57", "W 3.12 -0.91 -0.02", "W -1.82 -3.75 0.01", "W -3.46 -0.90 -0.04", "W 1.48 -3.76 0.00"]}], "run_times": ["r²SCAN+rVV10 single point in our DFT code (48 atoms): 18 s on 4 vCPUs (AMD EPYC).", "r²SCAN+rVV10 rough relaxations of the search, up to eight in turn, in our DFT code, 16 runs (48 atoms): 81 to 1,873 s each on 4 vCPUs (AMD EPYC 9755).", "relaxations with a learned potential, and not DFT (48 atoms): 12 s on one shared H100.", "relaxations with the learned potential PET-MAD, and not DFT (48 atoms): 67 s on 16 vCPUs (Intel Xeon).", "r²SCAN+rVV10 single point in our DFT code, 5 runs (108 atoms): 47 to 180 s each on 16 vCPUs (AMD EPYC, AMD EPYC 9755, Intel Xeon 6975P-C).", "r²SCAN+rVV10 relaxation in our DFT code, 7 runs (108 atoms): 132 to 344 s each on 16 vCPUs (AMD EPYC 9755, Intel Xeon 6975P-C).", "HSE06 single point in our DFT code (108 atoms): 17 s on one H200.", "HSE06 relaxation in our DFT code, 7 runs (108 atoms): 13 to 38 s each on one H100.", "HSE06 search for a lower electronic state in our DFT code, 3 runs (108 atoms): 62 to 117 s each on one H100.", "r²SCAN+rVV10 search for a lower electronic state in our DFT code, 3 runs (108 atoms): 611 to 1,081 s each on 16 vCPUs (AMD EPYC 9755).", "screened hybrid single point in our DFT code (108 atoms): 36 s on one H200.", "screened hybrid single point with a search for a lower electronic state in our DFT code, 3 runs (108 atoms): 55 to 133 s each on one H100.", "rev-vdW-DF2 single point in our DFT code (108 atoms): 42 s on 16 vCPUs (AMD EPYC).", "rev-vdW-DF2 relaxation with a search for a lower electronic state in our DFT code, 3 runs (108 atoms): 129 to 450 s each on 16 vCPUs (AMD EPYC 9755, Intel Xeon 6975P-C).", "r²SCAN+rVV10 spin–orbit single point in our DFT code (108 atoms): 15 s on one H200.", "r²SCAN+rVV10 spin–orbit single point with a search for a lower electronic state in our DFT code, 3 runs (108 atoms): 27 to 56 s each on one H100."]}